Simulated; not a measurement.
{"formula": "ZnNiF6", "space_group": "R-3", "property": "Bader charges", "method": {"name": "r²SCAN+U (U = 2.4 eV on Ni), with Bader's analysis of the density", "program": "our DFT code", "known_error": "In our tests on over 100 crystals, our DFT code's and VASP's mean charges of an element differed by 0.01 e in the median, and by about 0.3 e at most, in perchlorates, where our DFT code's match a calculation with all the electrons."}, "notes": ["A Bader charge is not an oxidation state: in a salt it's usually smaller, and in an alloy it also counts how the atoms share the space.", "Our own script averages the atoms' charges, and gives any maximum of the density on a bond between two like atoms of a non-metal or metalloid to those atoms.", "The remaining notes are on the crystal's structure and ground state.", "In a compound of low-spin Fe, Co or Ni without moments, the gap in r²SCAN+U can be too wide as well as too narrow."], "values": {"mean_charges_e": {"Zn": 1.61, "Ni": 1.9, "F": -0.59}, "mean_basin_volumes_Å3": {"Zn": 8.2, "Ni": 6.1, "F": 12.4}}, "structure": {"cell": {"a": 4.839, "c": 13.084}, "sites": [["Zn", "3a", 0, 0, 0], ["Ni", "3b", 0, 0, 0.5], ["F", "18f", 0.0175, 0.3087, 0.5788]], "relaxed_in": "r²SCAN+U (U = 2.4 eV on Ni)", "starting_structure": "a calculated one from the Materials Project"}, "ground_state": {"method": "r²SCAN+U", "program": "our DFT code", "energy_above_hull_meV_per_atom": 0, "magnetic_order": "none"}, "run_times": {"this_property": ["Our DFT code, r²SCAN+U single point with Bader charges (8 atoms, 448 k-points): 19 s on 4 vCPUs (AMD EPYC)."]}}